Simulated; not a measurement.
{"formula": "KBiGe2Cl8", "space_group": "P-1", "property": "orbital make-up of the electronic states", "method": {"name": "r²SCAN+rVV10, with Löwdin's projections of the states", "program": "our DFT code", "known_error": "In our tests on 61 crystals, our DFT code and VASP agreed within 0.05 eV on a centre and 1 point on a share nine times in ten, but another choice of orbitals often changes a share by 10 to 60% of itself, and typically moves a centre by 0.1 eV, or by 0.3 for an early metal's d and 0.7 for a metal's p."}, "notes": ["Our DFT code projects the states on free atoms' orbitals, made orthogonal by Löwdin's method, and our own script averages over energy, so counts and shares are approximate.", "A shell's centre is the mean energy of the middle 80% of its filled states, over all its element's atoms, and its marks are the means around their 10% and 90% points. Its count includes its share of the bonds, so a formally empty shell has one too.", "Energies are from the valence-band top, and states are counted down to −17 eV. A shell may have gaps between its marks, so its centre is a mean and needn't be a level. Weight in a distant band can pull a mark far out, and the centre too.", "The shares of the highest filled and the lowest empty state are means over any states that are degenerate with them. Those within 0.3 eV can differ, since a flatter band nearby can outweigh that state.", "The rest of the states lies in shells that aren't named, such as most elements' outer s, or in no orbital, as between the atoms. Most metals' empty p shells aren't projected on, so their neighbours' counts and shares take in part of that weight.", "These states are calculated without spin–orbit coupling, which would split Bi 6p.", "The remaining notes are on the crystal's structure and ground state.", "Without spin–orbit coupling, the gap in r²SCAN+rVV10 of a compound of Pb, Bi or Po can be far wider than the real one, as it is in PbTe and Bi₂Te₃.", "With spin–orbit coupling a gap in r²SCAN+rVV10 is usually too narrow, so it needn't be nearer the real one than the gap without."], "values": {"filled_shells": {"K 3p": {"electrons_per_atom": 6.0, "centre_eV": -12.08, "lower_mark_eV": -12.1, "upper_mark_eV": -12.0}, "Bi 6s": {"electrons_per_atom": 2.0, "centre_eV": -9.59, "lower_mark_eV": -13.4, "upper_mark_eV": -2.4}, "Bi 6p": {"electrons_per_atom": 1.8, "centre_eV": null, "lower_mark_eV": null, "upper_mark_eV": -2.5}, "Ge 4s": {"electrons_per_atom": 1.9, "centre_eV": -5.44, "lower_mark_eV": -10.2, "upper_mark_eV": -0.4}, "Ge 4p": {"electrons_per_atom": 1.6, "centre_eV": null, "lower_mark_eV": null, "upper_mark_eV": -1.0}, "Cl 3p": {"electrons_per_atom": 5.4, "centre_eV": -2.3, "lower_mark_eV": -4.3, "upper_mark_eV": -1.1}}, "shares_within_0.3_eV_of_the_valence_band_top_percent": {"Cl 3p": 64, "Ge 4s": 22, "Ge 4p": 8, "Bi 6s": 5, "Bi 6p": 1, "the rest": 1}, "shares_within_0.3_eV_of_the_conduction_band_bottom_percent": {"Bi 6p": 43, "Ge 4p": 30, "Cl 3p": 13, "the rest": 13}, "shares_of_the_highest_filled_state_percent": {"Cl 3p": 64, "Ge 4s": 21, "Ge 4p": 8, "Bi 6s": 6, "the rest": 1}, "shares_of_the_lowest_empty_state_percent": {"Ge 4p": 38, "Bi 6p": 38, "Cl 3p": 9, "the rest": 15}}, "structure": {"cell": {"a": 6, "b": 6.705, "c": 8.822, "alpha": 85.18, "beta": 87.99, "gamma": 88.39}, "sites": [["K", "1a", 0, 0, 0], ["Bi", "1b", 0, 0, 0.5], ["Ge", "2i", 0.4859, 0.4729, 0.251], ["Cl", "2i", 0.2339, 0.8215, 0.2812], ["Cl", "2i", 0.2523, 0.3401, 0.4644], ["Cl", "2i", 0.2796, 0.8645, 0.7255], ["Cl", "2i", 0.2588, 0.3738, 0.0696]], "relaxed_in": "r²SCAN+rVV10", "starting_structure": "a calculated one from the Alexandria database"}, "ground_state": {"method": "r²SCAN+rVV10", "program": "our DFT code", "energy_above_hull_meV_per_atom": 55, "magnetic_order": "none"}, "notes_on_the_results": {"notes": ["Part of Bi 6p lies far down, among the s bands, which pull its lower mark down to −14.7 eV, and can pull its centre too, which comes out at −5.16 eV, so neither is given as a value.", "Part of Ge 4p lies far down, among the s bands, which pull its lower mark down to −14.8 eV, and can pull its centre too, which comes out at −4.69 eV, so neither is given as a value.", "The highest energy at which K 3p holds most of the states is −12.02 eV, and the next band begins 1.80 eV above that."]}, "run_times": {"this_property": ["Our DFT code, r²SCAN+rVV10 single point with density of states (12 atoms, 60 k-points, 630-point k-mesh for the density of states): 87 s on 16 vCPUs (Intel Xeon)."]}}